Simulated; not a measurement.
{"formula": "VSiP", "space_group": "C2/m", "property": "Bader charges", "method": {"name": "r²SCAN, with Bader's analysis of the density", "program": "our DFT code", "known_error": "In our tests on over 100 crystals, our DFT code's and VASP's mean charges of an element differed by 0.01 e in the median, and by about 0.3 e at most, in perchlorates, where our DFT code's match a calculation with all the electrons."}, "notes": ["A Bader charge is not an oxidation state: in a salt it's usually smaller, and in an alloy it also counts how the atoms share the space.", "Our own script averages the atoms' charges, and gives any maximum of the density on a bond between two like atoms of a non-metal or metalloid to those atoms.", "Electrons between the atoms, as in an electride, count as an atom's unless the density has a maximum there."], "structure": {"cell": {"a": 8.155, "b": 3.113, "c": 6.279, "beta": 112.71}, "sites": [["V", "4i", 0.0017, 0, 0.2633], ["Si", "4i", 0.3391, 0, 0.9248], ["P", "4i", 0.3359, 0, 0.4075]], "relaxed_in": "r²SCAN", "starting_structure": "a calculated one from the Alexandria database"}, "values": {"mean_charges_e": {"V": 1.01, "Si": -0.19, "P": -0.82}, "mean_basin_volumes_Å3": {"V": 9.1, "Si": 13.2, "P": 14.5}}, "ground_state": {"method": "r²SCAN", "program": "our DFT code", "energy_above_hull_meV_per_atom": 121, "magnetic_order": "none"}, "run_times": {"this_property": ["Our DFT code, r²SCAN single point with Bader charges (6 atoms, 1,323 k-points): 27 s on 4 vCPUs (AMD EPYC)."]}}